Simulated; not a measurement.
{"formula": "CrNbO4", "space_group": "Pbcn", "property": "orbital make-up of the electronic states", "method": {"name": "r²SCAN+U (U = 1 eV on Cr), with Löwdin's projections of the states", "program": "our DFT code", "known_error": "In our tests on eleven compounds of Cr to Ni, VASP's U, which acts on other orbitals than our DFT code's, gave the d states 1 to 9 points more of the valence edge, in one made the lowest empty state another band's, and moved the d states' centre up by up to 0.4 eV and the anion's p down by up to 0.6 in the five where those were compared, while another choice of orbitals often changes a share by 10 to 60% of itself."}, "notes": ["Our DFT code projects the states on free atoms' orbitals, made orthogonal by Löwdin's method, and our own script averages over energy, so counts and shares are approximate.", "A shell's centre is the mean energy of the middle 80% of its filled states, over all its element's atoms, and its marks are the means around their 10% and 90% points. Its count includes its share of the bonds, so a formally empty shell has one too.", "What a shell has below the lowest energy that is counted, as in the 2s bands of N, O and F, is left out, so its count can be short.", "Energies are from the valence-band top, and states are counted down to −12 eV. A shell may have gaps between its marks, so its centre is a mean and needn't be a level. Weight in a distant band can pull a mark far out, and the centre too.", "The U lowers the filled states of the shell that it acts on and raises the empty ones, so these figures depend on its size.", "The shares of the highest filled and the lowest empty state are means over any states that are degenerate with them. Those within 0.3 eV can differ, since a flatter band nearby can outweigh that state.", "The rest of the states lies in shells that aren't named, such as most elements' outer s, or in no orbital, as between the atoms. Most metals' empty p shells aren't projected on, so their neighbours' counts and shares take in part of that weight.", "The remaining notes are on the crystal's structure and ground state.", "In our tests on oxides, the gap in r²SCAN with a U missed measured ones by 0.5 eV on average, and was about as often too wide as too narrow.", "r²SCAN+U can choose the wrong magnetic order, or give one to a crystal that really has none."], "structure": {"cell": {"a": 4.514, "b": 11.574, "c": 4.868}, "sites": [["Cr", "4c", 0, 0.0645, 0.25], ["Nb", "4c", 0, 0.3283, 0.25], ["O", "8d", 0.2289, 0.1899, 0.0768], ["O", "8d", 0.2425, 0.0612, 0.5836]], "relaxed_in": "r²SCAN+U (U = 1 eV on Cr)", "starting_structure": "a calculated one from the Materials Project"}, "values": {"filled_shells": {"Cr 3d": {"electrons_per_atom": 4.1, "centre_eV": -2.23, "lower_mark_eV": -5.4, "upper_mark_eV": -0.2}, "Nb 4d": {"electrons_per_atom": 2.5, "centre_eV": -4.56, "lower_mark_eV": -6.1, "upper_mark_eV": -1.8}, "O 2p": {"electrons_per_atom": 4.9, "centre_eV": -3.39, "lower_mark_eV": -5.7, "upper_mark_eV": -1.2}}, "shares_within_0.3_eV_of_the_valence_band_top_percent": {"Cr 3d": 53, "O 2p": 41, "Nb 4d": 3, "the rest": 3}, "shares_within_0.3_eV_of_the_conduction_band_bottom_percent": {"Nb 4d": 64, "Cr 3d": 22, "O 2p": 10, "the rest": 4}, "shares_of_the_highest_filled_state_percent": {"Cr 3d": 51, "O 2p": 45, "Nb 4d": 3, "the rest": 2}, "shares_of_the_lowest_empty_state_percent": {"Nb 4d": 65, "Cr 3d": 25, "O 2p": 6, "the rest": 4}}, "ground_state": {"method": "r²SCAN+U", "program": "our DFT code", "energy_above_hull_meV_per_atom": 0, "magnetic_order": "antiferromagnetic"}, "run_times": {"this_property": ["Our DFT code, r²SCAN+U single point with density of states (24 atoms, 90 k-points, 720-point k-mesh for the density of states, spin-polarised): 2.2 min on 16 vCPUs (AMD EPYC)."]}}